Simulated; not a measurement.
{"formula": "V3CoRh6", "space_group": "P2_1/m", "property": "Bader charges", "method": {"name": "r²SCAN, with Bader's analysis of the density", "program": "our DFT code", "known_error": "In our tests on over 100 crystals, our DFT code's and VASP's mean charges of an element differed by 0.01 e in the median, and by about 0.3 e at most, in perchlorates, where our DFT code's match a calculation with all the electrons."}, "notes": ["Sites are numbered by element in the order of the structure's list, and are given only where an element's atoms differ by 0.05 e or more.", "A Bader charge is not an oxidation state: in a salt it's usually smaller, and in an alloy it also counts how the atoms share the space.", "Our own script averages the atoms' charges, and gives any maximum of the density on a bond between two like atoms of a non-metal or metalloid to those atoms.", "Electrons between the atoms, as in an electride, count as an atom's unless the density has a maximum there.", "The remaining notes are on the crystal's structure and ground state.", "r²SCAN puts the magnetic metals Cr, Fe and Co too low in energy beside many of their compounds, so one that has been made can seem unstable, most of all where that element is among its competing phases.", "r²SCAN can give a metal moments that are too large, or that the real one lacks, and can choose the wrong order."], "structure": {"cell": {"a": 7.124, "b": 4.253, "c": 9.326, "beta": 109.97}, "sites": [["V", "2e", 0.0897, 0.25, 0.2331], ["V", "2e", 0.2979, 0.25, 0.0257], ["V", "2e", 0.6866, 0.25, 0.6249], ["Co", "2e", 0.9051, 0.25, 0.4359], ["Rh", "2e", 0.0854, 0.25, 0.7229], ["Rh", "2e", 0.2875, 0.25, 0.5276], ["Rh", "2e", 0.4953, 0.25, 0.3284], ["Rh", "2e", 0.4977, 0.25, 0.8352], ["Rh", "2e", 0.7052, 0.25, 0.1358], ["Rh", "2e", 0.8926, 0.25, 0.9276]], "relaxed_in": "r²SCAN", "starting_structure": "a calculated one from the Alexandria database"}, "values": {"mean_charges_e": {"V": 1.17, "Co": 0.21, "Rh": -0.62}, "charges_of_unlike_sites_e": {"V1": 1.12, "V2": 1.23, "V3": 1.17, "Rh1": -0.65, "Rh2": -0.66, "Rh3": -0.65, "Rh4": -0.43, "Rh5": -0.5, "Rh6": -0.83}, "mean_basin_volumes_Å3": {"V": 9.4, "Co": 10.8, "Rh": 15.6}}, "ground_state": {"method": "r²SCAN", "program": "our DFT code", "energy_above_hull_meV_per_atom": 37, "magnetic_order": "ferrimagnetic"}, "run_times": {"this_property": ["Our DFT code, r²SCAN single point with Bader charges (20 atoms, 336 k-points, spin-polarised): 87 s on 16 vCPUs (AMD EPYC)."]}}